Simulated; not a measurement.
{"formula": "Li2EuYF8", "space_group": "I-4", "property": "magnetic ground state among collinear orders", "method": {"name": "r²SCAN", "program": "dft", "known_error": "On compounds whose moments are Eu's in our tests, it told rightly whether a magnet has a net moment or is an antiferromagnet in 40 of 65, gave a net moment to 25 of the 51 antiferromagnets, and gave moments to all 6 that have no magnetic order. Its competing phases and elements may have used any of our builds. Put on one zero, their energies agreed within 0.13 meV per atom in nine of ten, but about one magnetic run in fifty ended in another state."}, "notes": ["The moments are spins alone, and a site's is that within a sphere whose radius is about 0.4 of its atom's shortest bond.", "r²SCAN puts Eu's filled 4f levels too high, which narrows the gap of a compound of divalent Eu or closes it, and its volume can be 5% too small. It also binds trivalent Eu too weakly, by about 0.6 eV for each Eu atom beyond its usual error, in our test against measurement.", "Beside the open 4f shell of trivalent Ce, Eu or Yb, the gap in r²SCAN usually opens at the 4f levels, and was 4 to 8 times too narrow in our tests on five oxides."], "caution": "Some of these results are doubtful; see the notes after them.", "values": {"magnetic_order": "ferromagnetic", "kind_of_order_is_decided_in_this_method": false, "net_moment_μB_per_formula_unit": 6.0, "magnetisation_T": 0.48, "site_moments_μB": {"Eu": 5.9}, "list_of_orders": [{"order": "parallel spins", "energy_meV_per_magnetic_atom": 0}, {"order": "spins opposed in half of the Eu–Eu pairs at 5.19 Å and half at 6.56 Å", "energy_meV_per_magnetic_atom": 0.0}, {"order": "spins opposed in all of the Eu–Eu pairs at 5.19 Å and half at 6.56 Å", "energy_meV_per_magnetic_atom": 0.0}, {"order": "spins opposed in none of the Eu–Eu pairs at 5.19 Å and all at 6.56 Å", "energy_meV_per_magnetic_atom": 0.1}]}, "structure": {"cell": {"a": 5.185, "c": 10.881}, "sites": [["Li", "2a", 0, 0, 0], ["Li", "2c", 0, 0.5, 0.25], ["Eu", "2b", 0, 0, 0.5], ["Y", "2d", 0, 0.5, 0.75], ["F", "8g", 0.1598, 0.2778, 0.9161], ["F", "8g", 0.1682, 0.7765, 0.3302]], "relaxed_in": "r²SCAN", "starting_structure": "a calculated one from the Alexandria database"}, "ground_state": {"method": "r²SCAN", "program": "dft", "energy_above_hull_meV_per_atom": 1}, "notes_on_the_results": {"notes": ["By their coarse meshes of k-points, the list's energies can be several meV off.", "The lowest orders that were compared lie within 1 meV per magnetic atom of each other, so in this method the crystal would order only below about 10 K, if at all, unless other pairs of spins couple more strongly.", "Its Eu has a moment of about 6 μB, which marks it as trivalent, or nearly so. The real trivalent ion has no moment in its ground state, since its orbital moment, which is left out here, cancels its spin. r²SCAN also puts its one empty majority-spin 4f level at or just above the Fermi level, which closes any real gap or makes it far too narrow.", "The magnetic order is undecided, since the lowest states are too close to rank with confidence. One of them has opposed spins and no net moment, and the values are for another.", "This is the lowest state found from four collinear starts. The list's distances and energies, per Eu, are from rougher runs with fewer k-points, on the structure relaxed from parallel spins. With the full k-points, and relaxed only where that promised a gain, the best other state lies within 0.1 meV per Eu of it."]}}